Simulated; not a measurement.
{"property": "formation energy and charge levels of a defect in a 2D semiconductor or insulator", "host": "monolayer MoSe₂ (2H)", "formula": "MoSe2", "defect": "I on a site of Se", "symbol": "I_Se", "series": ["Atoms on a site of Se, in monolayer MoSe₂, with what is put in changing", "Monolayers with I on the site of an anion, with the host changing"], "method": "Plane-wave PAW DFT in our DFT code, on a free-standing monolayer that repeats only in its plane, with no symmetry and no vibrations. r²SCAN+rVV10 made 57 rough relaxations in a cell of 48 sites at one k-point, from different sites, remade bonds, random moves and net spins, and from the lowest neutral shapes among 120 relaxations in the learned potential PET-MAD and in another. r²SCAN+rVV10 relaxed the lowest few at each charge in the main cell of 108 sites at Γ, and HSE06, which has no dispersion here, relaxed the lowest few of those, and each charge's shape at the next. r²SCAN+rVV10 also tried HSE06's lowest. rev-vdW-DF2 relaxed only r²SCAN+rVV10's lowest, or failing that HSE06's. Each of these three functionals has its own lattice, which is held. Forces were brought under 0.025 eV/Å. The charges from −2 to +2 were tried. The screened hybrid is a single point on HSE06's structure. It is r²SCAN with a share of exact exchange that follows the sheet's calculated screening, from 6% at short range to 100% at long range. Spin–orbit coupling is only in the values that name it, which are single points with any moment along the normal. Each listed charge's lowest state in the main cell was tested by our DFT code's search for lower electronic states. A charged cell is corrected to a lone defect by our own form of the dielectric-slab correction (after Komsa and others, Phys. Rev. X 4, 031044), with r²SCAN+rVV10's static polarisabilities and the far atoms' potentials.", "lab_check_and_known_error": "This kind missed its lab check for levels, sites and ionisation energies, and passed it for the type of doping. The levels were measured by tunnelling in Mo and W dichalcogenides on substrates, while these sheets are free, and are themselves uncertain by 0.1 to 0.35 eV. With spin–orbit shifts added, HSE06's one-electron levels missed 21 measured depths by 0.30 eV on average (14% of the gap, against a mark of 10%), mostly by being shallower, and ordered 87% of clearly different pairs rightly. Its charge transition levels missed 12 by 0.29 eV (15%), the screened hybrid's by 0.27 (14%), and both ordered only 55% rightly. HSE06 had the measured type of doping in 24 of 26 cases, and the site, shape or spin in 10 of 14, some of them measured on thicker crystals, and two hosts' ionisation energies missed by 3% on average. Before doubtful measurements were set aside those were 25 of 29, 10 of 15 and, for three hosts, 6%. No formation energy was checked against a measurement. In r²SCAN+rVV10, and mostly in Mo and W dichalcogenides, a cell about twice as large moved formation energies and levels by 0.02 eV on average (under 1% of the mean energy or gap), though a shallow carrier's can move by 0.2. In that functional VASP repeated 49 formation energies to 0.02 eV on average (0.7% of their mean size), and 99 levels to under 0.01 eV (0.3% of the gap). In 59 cases from across this kind, a search with three times the starts found an HSE06 state that was over 0.1 eV lower (4% of a typical gap) at 10 of 195 charges, by up to 0.85 eV, though at none in a Mo or W dichalcogenide.", "definitions": "A defect counts as named while its guests stay near their sites and no other atom leaves its own by most of a bond. Other defects of the same atoms, such as swaps, weren't searched in full. Charge transition levels are thermodynamic, between the lowest shapes and spins found at each charge, and include the weakly screened energy of charging a sheet in vacuum. Of the band gaps, only the screened hybrid's and G₀W₀'s have that energy too, so a level just beyond another method's edge (a negative depth) can be inside a free sheet's gap. The screened hybrid's depths can be a few tenths of an eV too large, as its gap is mostly wider than G₀W₀'s and lacks spin–orbit coupling. A substrate or a dielectric would narrow the gap, and make donors and acceptors shallower. A carrier spreads over the cell if its mean weight on the outer half of the atoms is over 60% of that on all. A charge that is only such a carrier isn't counted, and a method that doesn't hold a charge has no value for its levels. A defect that is positive at mid-gap acts as a donor, and one that is negative as an acceptor, while a neutral one may still be a deep trap. There two charges are given where a level lies within 0.1 eV, and a neutral defect's spread carrier counts as given up. The screening length is 2π times the in-plane polarisability. One-electron levels are Kohn–Sham eigenvalues above that method's valence band, aligned by the far atoms with no charge correction. They're among the ten bands on either side of the last filled one, less those that spread over the cell. Without spin or spin–orbit coupling each holds two electrons. HSE06's solid reservoirs have r²SCAN+rVV10's cells, which are scaled to its own minimum unless they hold layers, chains or molecules. In a limit that is rich in one of the host's elements, the monolayer sets the other's, and no further compound is considered. A method in which the monolayer is unstable against its elements has no such limits. Heights count from the bent sheet, and nearest atoms are in Å from the defect's middle, with z along the normal. Moments are Hirshfeld's. A small v is a vacancy.", "notes": ["At the charge +2, r²SCAN+rVV10 didn't hold a further hole at the defect.", "At the charge -2 an atom drifted away from the sheet in at least one method, so the levels and the stable charges leave it out.", "In HSE06 the charge -1 is stable over less than 0.15 eV, which is within the method's error."], "host_values": {"lattice_constants_Å": {"HSE06": [3.281], "r²SCAN+rVV10": [3.304], "rev-vdW-DF2": [3.304]}, "bonds_in_HSE06_Å": {"Mo–Se": [2.51]}, "band_gap_eV": {"HSE06": 1.98, "screened hybrid": 2.44, "r²SCAN+rVV10": 1.57, "rev-vdW-DF2": 1.49, "r²SCAN+rVV10 with spin–orbit coupling": 1.46, "G₀W₀ from r²SCAN, on HSE06's structure": 2.18}, "valence_band_from_the_vacuum_eV": {"HSE06": -5.72, "screened hybrid": -5.99, "r²SCAN+rVV10": -5.58, "rev-vdW-DF2": -5.53, "r²SCAN+rVV10 with spin–orbit coupling": -5.48}, "static_screening_length_in_r²SCAN+rVV10_Å": 49.5, "carriers_trapped_by_the_perfect_sheet": {"about": "In the same cells and methods, the sheet with no defect was searched for a pair of holes or of electrons that traps itself, from joined atoms and broken bonds, and in HSE06 for a single carrier, from a few distortions. A positive depth means that they are lower trapped than in the band, and a negative one that the state is metastable. No barrier to trapping was calculated, and none of this was checked against a measurement.", "states": [{"carriers": "an electron", "structure_in_HSE06": "No bond is made or broken. The largest moment is 0.53 μB, on Mo.", "transition": "(0/-1)", "below_the_conduction_band_eV": {"HSE06": -0.29, "screened hybrid": -0.07}}]}, "formation_energy_eV_per_formula_unit": {"HSE06": -2.31, "r²SCAN+rVV10": -2.05, "rev-vdW-DF2": -1.85}}, "formation_energy_when_neutral_eV": {"from solid I (Cmce) and solid Se (P3_121)": {"HSE06": 2.04, "r²SCAN+rVV10": 2.01, "rev-vdW-DF2": 1.98}, "on the two limits": "They are lower bounds, since a guest's own compounds with the host's elements may form first, which can raise them by several eV.", "Mo-rich, with I from solid I (Cmce)": {"HSE06": 0.88, "r²SCAN+rVV10": 0.99, "rev-vdW-DF2": 1.06}, "Se-rich, with I from solid I (Cmce)": {"HSE06": 2.04, "r²SCAN+rVV10": 2.01, "rev-vdW-DF2": 1.98}}, "charge_with_the_Fermi_level_at_mid_gap": {"HSE06": "+1", "screened hybrid": "+1", "r²SCAN+rVV10": "+1", "rev-vdW-DF2": "+1"}, "charges_stable_within_the_gap": {"HSE06": [1, 0, -1], "screened hybrid": [1, 0, -1]}, "charge_transition_levels": [{"transition": "(+1/0)", "from_the_vacuum_eV": {"HSE06": -4.57, "screened hybrid": -4.57, "r²SCAN+rVV10": -4.6, "rev-vdW-DF2": -4.59, "r²SCAN+rVV10 with spin–orbit coupling": -4.6}, "above_the_valence_band_eV": {"HSE06": 1.16, "screened hybrid": 1.42, "r²SCAN+rVV10": 0.98, "rev-vdW-DF2": 0.94, "r²SCAN+rVV10 with spin–orbit coupling": 0.88}, "below_the_conduction_band_eV": {"HSE06": 0.82, "screened hybrid": 1.02, "r²SCAN+rVV10": 0.59, "rev-vdW-DF2": 0.55, "r²SCAN+rVV10 with spin–orbit coupling": 0.58}}, {"transition": "(0/-1)", "from_the_vacuum_eV": {"HSE06": -3.83, "screened hybrid": -3.87, "r²SCAN+rVV10": -3.89, "rev-vdW-DF2": -3.87, "r²SCAN+rVV10 with spin–orbit coupling": -3.89}, "above_the_valence_band_eV": {"HSE06": 1.89, "screened hybrid": 2.11, "r²SCAN+rVV10": 1.69, "rev-vdW-DF2": 1.66, "r²SCAN+rVV10 with spin–orbit coupling": 1.59}, "below_the_conduction_band_eV": {"HSE06": 0.09, "screened hybrid": 0.32, "r²SCAN+rVV10": -0.12, "rev-vdW-DF2": -0.17, "r²SCAN+rVV10 with spin–orbit coupling": -0.13}}], "agreement_of_the_methods": "HSE06, r²SCAN+rVV10 and rev-vdW-DF2 agree on the sign of the formation energy from the elements, and span 0.06 eV, or 3% of the largest. HSE06, screened hybrid, r²SCAN+rVV10 and rev-vdW-DF2 agree on its charge at mid-gap. From the vacuum, the 4 functionals' (+1/0) levels span 0.03 eV, or 2% of HSE06's gap. From the vacuum, the 4 functionals' (0/-1) levels span 0.06 eV, or 3% of HSE06's gap.", "states": [{"charge": 1, "method": "HSE06", "net_spin_μB": 0, "structure": "One I lies 0.30 Å outwards from a site of Se, with 3 Mo at 2.72 Å.", "Bader_charges_e": ["I -0.19"], "one_electron_levels_in_the_gap_eV": {"HSE06": ["1.85 (×2): empty, 72% on Mo, 22% on Se, 6% on I"], "r²SCAN+rVV10 with spin–orbit coupling": ["1.29 (×2): empty", "1.33 (×2): empty"]}, "charge_correction_eV": 0.75, "nearest_atoms": ["I 0.00 0.00 2.01", "Mo -1.68 0.97 0.10", "Mo 0.00 -1.94 0.10", "Mo 1.68 0.97 0.10", "Se 0.00 0.00 -1.50", "Se -1.67 2.90 1.71", "Se 1.68 -2.90 1.71", "Se 3.35 0.00 1.71", "Se 1.67 2.90 1.71", "Se -3.35 0.00 1.71", "Se -1.68 -2.90 1.71"]}, {"charge": 0, "method": "HSE06", "net_spin_μB": 1, "structure": "One I lies 0.37 Å outwards from a site of Se, with 3 Mo at 2.76 and 2.82 (×2) Å.", "largest_moments_μB": ["Mo 0.56", "Mo 0.54", "Mo -0.23", "I 0.08"], "Bader_charges_e": ["I -0.26"], "one_electron_levels_in_the_gap_eV": {"HSE06": ["1.01: up, filled, 64% on Mo, 25% on Se, 11% on I", "1.89: up, empty, 74% on Mo, 20% on Se, 6% on I"], "r²SCAN+rVV10 with spin–orbit coupling": ["1.03: filled", "1.37: empty"]}, "nearest_atoms": ["I 0.00 0.00 2.07", "Mo 0.00 -1.93 0.11", "Mo 1.74 0.94 0.07", "Mo -1.75 0.94 0.07", "Se 0.00 0.02 -1.49", "Se 1.67 -2.89 1.71", "Se -1.68 -2.89 1.71", "Se -1.68 2.88 1.68", "Se 1.68 2.88 1.68", "Se 3.35 -0.02 1.72", "Se -3.36 -0.02 1.72"]}, {"charge": -1, "method": "HSE06", "net_spin_μB": 2, "structure": "One I lies 0.54 Å outwards from a site of Se, with 3 Mo at 2.94 Å.", "largest_moments_μB": ["Mo 0.70", "Mo 0.69", "Mo 0.69", "I 0.19", "Mo -0.16", "Mo -0.16", "Mo -0.16"], "Bader_charges_e": ["I -0.35"], "one_electron_levels_in_the_gap_eV": {"HSE06": ["1.13 (×2): up, filled, 64% on Mo, 23% on Se, 13% on I"], "r²SCAN+rVV10 with spin–orbit coupling": ["1.12: filled", "1.16: filled"]}, "charge_correction_eV": 0.72, "nearest_atoms": ["I 0.00 0.00 2.22", "Mo 0.00 -1.97 0.04", "Mo -1.71 0.99 0.04", "Mo 1.71 0.98 0.04", "Se 0.00 0.00 -1.52", "Se 1.67 2.88 1.68", "Se 1.67 -2.88 1.69", "Se 3.33 0.00 1.69", "Se -1.66 -2.88 1.69", "Se -1.66 2.88 1.69", "Se -3.33 0.00 1.69"], "next_states_found": [{"higher_by_eV": {"HSE06": 0.09}, "net_spin_μB": 0, "structure": "One I lies 0.55 Å outwards and 0.11 Å sideways from a site of Se, with 3 Mo at 2.90 (×2) and 3.07 Å. Its moments are opposed (a broken-symmetry state), so this isn't a true gap between multiplets."}]}], "run_times": ["r²SCAN+rVV10 single point in our DFT code (48 atoms): 16 s on 4 vCPUs (AMD EPYC).", "r²SCAN+rVV10 rough relaxations of the search, up to eight in turn, in our DFT code, 17 runs (48 atoms): 38 to 10,765 s each on 4 vCPUs (AMD EPYC, Intel Xeon).", "relaxations with a learned potential, and not DFT (48 atoms): 8 s on one shared H100.", "relaxations with the learned potential PET-MAD, and not DFT (48 atoms): 84 s on 16 vCPUs (AMD EPYC).", "r²SCAN+rVV10 single point in our DFT code, 5 runs (108 atoms): 37 to 113 s each on 16 vCPUs (AMD EPYC).", "r²SCAN+rVV10 relaxation in our DFT code, 8 runs (108 atoms): 93 to 5,163 s each on 16 vCPUs (AMD EPYC, Intel Xeon).", "HSE06 single point in our DFT code (108 atoms): 18 s on one H200.", "HSE06 relaxation in our DFT code, 8 runs (108 atoms): 12 to 34 s each on one H200.", "HSE06 relaxation in our DFT code (108 atoms): 1,189 s on 16 vCPUs (AMD EPYC).", "HSE06 search for a lower electronic state in our DFT code, 3 runs (108 atoms): 48 to 49 s each on one H200.", "r²SCAN+rVV10 search for a lower electronic state in our DFT code, 4 runs (108 atoms): 351 to 1,399 s each on 16 vCPUs (AMD EPYC, Intel Xeon).", "screened hybrid single point in our DFT code (108 atoms): 23 s on one H200.", "screened hybrid single point with a search for a lower electronic state in our DFT code, 3 runs (108 atoms): 47 to 108 s each on one H200.", "rev-vdW-DF2 single point in our DFT code (108 atoms): 30 s on 16 vCPUs (AMD EPYC).", "rev-vdW-DF2 relaxation with a search for a lower electronic state in our DFT code, 3 runs (108 atoms): 69 to 256 s each on 16 vCPUs (AMD EPYC).", "r²SCAN+rVV10 spin–orbit single point in our DFT code (108 atoms): 14 s on one H200.", "r²SCAN+rVV10 spin–orbit single point with a search for a lower electronic state in our DFT code, 3 runs (108 atoms): 18 to 45 s each on one H200."]}